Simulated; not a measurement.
{"formula": "PaOBr3", "space_group": "C2/m", "property": "Seebeck coefficient against doping and temperature", "of": {"carriers": "electrons"}, "method": {"name": "Boltzmann equation at a constant relaxation time, on r²SCAN's bands with spin–orbit coupling and without rVV10", "program": "The DFT code and BoltzTraP2 26.3.1", "known_error": "In our only tests with gaps over 1 eV in r²SCAN, on three oxides and TiCoSb, whose gaps reach 2.2 eV, it fell short of all 14 measured coefficients, typically by a third. Our checks add no k-points between the lines that a note describes, so a value can occasionally be off by several times what they show, above all where many bands cross near an edge, as in a supercell."}, "notes": ["Each mass is that of one parabolic band with as many electrons and the same conductivity or Seebeck coefficient.", "While one sign of carrier conducts, the coefficient depends on how the relaxation time changes with energy, and not on its length. The second set of values has scattering in proportion to the density of states, which in doped crystals missed measurements by more, nearly always falling short, and sometimes had the wrong sign.", "Doping only moves the Fermi level in the static crystal's bands, which is crude at 10²¹ per cm³. Phonon drag and polarons are left out, and whether the crystal can be so doped or so heated isn't calculated.", "The remaining notes are on the crystal's structure and ground state.", "Few compounds of Pa have been made, so a missing competing phase is likelier than usual.", "Where empty 5f levels set the gap, that in r²SCAN+rVV10 can be far narrower than a hybrid functional's, and we haven't tested it against measurement.", "With spin–orbit coupling a gap in r²SCAN+rVV10 is usually too narrow, so it needn't be nearer the real one than the gap without."], "caution": "Some of these results are doubtful; see the notes after them.", "values": {"net_doping_per_cm3": [1e+18, 1e+19, 1e+20, 1e+21], "seebeck_coefficient_microvolt_per_K": {"300 K": [-812, -613, -414, -206], "600 K": [-835, -636, -438, -234], "900 K": [-849, -655, -456, -255]}, "seebeck_coefficient_with_scattering_by_density_of_states_microvolt_per_K": {"300 K": [-847, -648, -449, -237], "600 K": [-837, -639, -439, -232], "900 K": [-832, -641, -442, -238]}, "seebeck_coefficient_by_axis_microvolt_per_K": {"best conducting": {"300 K": [-814, -616, -416, -208], "600 K": [-835, -637, -438, -234], "900 K": [-850, -655, -456, -255]}, "second": {"300 K": [-709, -510, -310, -96], "600 K": [-818, -620, -425, -258], "900 K": [-826, -686, -489, -294]}, "third": {"300 K": [-722, -523, -324, -126], "600 K": [-827, -629, -428, -208], "900 K": [-739, -642, -445, -251]}}, "conductivity_over_relaxation_time_1e18_per_ohm_m_s": {"300 K": [0.00092, 0.0092, 0.093, 0.97], "600 K": [0.001, 0.01, 0.1, 1.0], "900 K": [0.00098, 0.0098, 0.098, 0.97]}, "conductivity_over_relaxation_time_by_axis_1e18_per_ohm_m_s": {"best conducting": {"300 K": [0.0027, 0.027, 0.27, 2.9], "600 K": [0.003, 0.03, 0.3, 3.0], "900 K": [0.0029, 0.029, 0.29, 2.9]}, "second": {"300 K": [4.8e-05, 0.00048, 0.0046, 0.034], "600 K": [2.9e-05, 0.00029, 0.0028, 0.027], "900 K": [3.1e-05, 0.0003, 0.003, 0.031]}, "third": {"300 K": [1.5e-05, 0.00015, 0.0014, 0.01], "600 K": [1.3e-05, 0.00013, 0.0013, 0.011], "900 K": [1.2e-05, 0.00011, 0.0011, 0.01]}}, "undoped_seebeck_coefficient_microvolt_per_K": {"900 K": 811}, "undoped_seebeck_coefficient_with_scattering_by_density_of_states_microvolt_per_K": {"900 K": 888}, "undoped_seebeck_coefficient_by_axis_microvolt_per_K": {"best conducting": {"900 K": 732}, "second": {"900 K": 1072}, "third": {"900 K": 1167}}, "undoped_conductivity_over_relaxation_time_1e18_per_ohm_m_s": {"900 K": 0.00012}, "undoped_conductivity_over_relaxation_time_by_axis_1e18_per_ohm_m_s": {"best conducting": {"900 K": 0.0003}, "second": {"900 K": 4.9e-05}, "third": {"900 K": 2.9e-05}}, "undoped_carriers_of_each_sign_per_cm3": {"900 K": 1.7e+16}, "fermi_level_above_the_conduction_band_bottom_eV": {"300 K": [-0.2, -0.14, -0.08, -0.01], "600 K": [-0.42, -0.3, -0.18, -0.05], "900 K": [-0.65, -0.47, -0.29, -0.1]}, "conductivity_mass_in_electron_masses": {"300 K": [31, 31, 30, 29], "600 K": [28, 28, 28, 27], "900 K": [29, 29, 29, 29]}, "seebeck_mass_in_electron_masses": {"300 K": [12, 12, 12, 10], "600 K": [7.0, 7.0, 7.0, 6.4], "900 K": [5.4, 5.4, 5.4, 5.1]}, "highest_power_factor_over_relaxation_time_1e10_W_per_m_K2_s": {"300 K": 4.1, "600 K": 5.6, "900 K": 6.3}, "doping_at_that_power_factor_per_cm3": {"300 K": 1e+21, "600 K": 1e+21, "900 K": 1e+21}, "seebeck_coefficient_at_that_power_factor_microvolt_per_K": {"300 K": -206, "600 K": -234, "900 K": -255}, "gap_of_these_bands_eV": 1.81}, "structure": {"cell": {"a": 16.901, "b": 3.992, "c": 9.716, "beta": 118.69}, "sites": [["Pa", "4i", 0.2123, 0, 0.3144], ["O", "4i", 0.2704, 0, 0.585], ["Br", "4i", 0.0403, 0, 0.2492], ["Br", "4i", 0.3796, 0, 0.356], ["Br", "4i", 0.3332, 0, 0.935]], "relaxed_in": "r²SCAN+rVV10", "starting_structure": "a measured one from the Crystallography Open Database"}, "ground_state": {"method": "r²SCAN+rVV10", "program": "dft", "energy_above_hull_meV_per_atom": 0, "magnetic_order": "none"}, "notes_on_the_results": {"notes": ["Those differ slightly, which adds to the error of any difference between the runs, and can by itself fail a check.", "The electrons are so heavy that they may hop rather than move in bands, which the calculation assumes.", "The bands have a gap of 1.81 eV, against a gap of 2.06 eV without spin–orbit coupling. r²SCAN puts empty f bands too low and filled ones too high, so these results would be unreliable if the narrow f bands of Pa lay near a band edge, which this calculation doesn't tell.", "Within 0.3 eV of their bottom, the conduction bands have minima at the zone-boundary point k = (1, 0, 0) (one valley), at the zone-boundary point k = (1, 0, −0.5) (one valley, 0.16 eV higher), at the zone-boundary point k = (0.5, 0.5, 0) (one valley, 0.25 eV higher) and at Γ (one valley, shared by 2 bands, 0.26 eV higher). Here k is in the reciprocal axes of the conventional cell. Valleys with a barrier of under 15 meV between them count as one. Where two bands cross, the interpolation can make the crossing look like a valley.", "The electrons are so heavy that their band is probably the f band of Pa, so these values are unreliable.", "The sums count the calculated bands' states within 1.2 eV of the band edges, with BoltzTraP2's limit on the Fermi function's argument (fd._FD_XMAX) set to 60. For the second set, our script finds the mean squared velocity at each energy in bins of 0.005 meV, on up to eight randomly shifted k-meshes.", "BoltzTraP2 interpolated the bands from 1,098 k-points that symmetry leaves distinct, and misses further points near the edges by about 1 meV. The crystal's lattice planes lie up to 8.5 Å apart, so each k-point near a band edge was put on a line of 16 across the zone, at right angles to those planes. As a check, the sums were repeated with lines of half as many, and with a Fourier series that is smoother from one line to the next, each time with other random shifts. That changes the given tables of Seebeck coefficients and conductivities by 2% or less, with a coefficient's size taken as at least 86 μV/K and at most 500.", "The undoped values hang on the gap, and the coefficient above all on the assumption that electrons and holes have the same relaxation time. At 900 K they hold only for a perfect crystal, since a real one's defects can outnumber so few carriers. At 300 and 600 K so few carriers cross the gap that they aren't given.", "The values without an axis are for grains of all orientations side by side. In so low a symmetry the axes are the conductivity's principal ones, which are found anew at each doping and temperature. It can conduct under 5% as well along the second and along the third as it does at best, so the coefficient there is of little use.", "The highest power factor is sought among the dopings of 10¹⁷ to 10²¹ per cm³ that give the coefficient the carriers' own sign, and leave the Fermi level within 0.5 eV of the gap. At 300, 600 and 900 K it is still rising at one of those limits.", "The remaining notes are on the crystal's structure and ground state.", "The crystal's relaxation moved far from the starting structure."]}, "run_times": {"this_property": ["r²SCAN single point, 2 runs (10 atoms): 12 s (36 k-points) and 32 s (144 k-points) on 4 vCPUs (AMD EPYC).", "r²SCAN single point with band energies (10 atoms, 36 k-points, bands at 99 k-points): 9 s on 16 vCPUs (AMD EPYC).", "r²SCAN single point with band energies (10 atoms, 36 k-points, bands at 46 k-points): 14 s on 4 vCPUs (AMD EPYC).", "r²SCAN+SOC single point with band energies, 2 runs (10 atoms, 36 k-points): 15 s (bands at 43 k-points) and 27 s (bands at 86 k-points) on 16 vCPUs.", "r²SCAN+SOC single point with band energies, 5 runs (10 atoms, 36 k-points): from 2.9 min to 5.5 min (both of those: bands at 201 k-points) on 16 vCPUs (Intel Xeon), summing to 20 min.", "BoltzTraP2, band interpolation and Boltzmann transport, 3 runs (10 atoms, 20 bands): from 15 s (554 irreducible k-points) to 30 s (1,098 irreducible k-points) on 4 vCPUs (AMD EPYC), summing to 72 s.", "BoltzTraP2, band interpolation and search for valleys (10 atoms, 20 bands, 97 irreducible k-points): 2 s on 4 vCPUs (AMD EPYC).", "Together these used 5.8 vCPU-hours."]}}